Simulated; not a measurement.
{"formula": "Ca5Mg2Zn", "space_group": "Pbam", "property": "orbital make-up of the electronic states", "method": {"name": "r²SCAN, with Löwdin's projections of the states", "program": "our DFT code", "known_error": "In our tests on 61 crystals, our DFT code and VASP agreed within 0.05 eV on a centre and 1 point on a share nine times in ten, but another choice of orbitals often changes a share by 10 to 60% of itself, and typically moves a centre by 0.1 eV, or by 0.3 for an early metal's d and 0.7 for a metal's p."}, "notes": ["Our DFT code projects the states on free atoms' orbitals, made orthogonal by Löwdin's method, and our own script averages over energy, so counts and shares are approximate.", "A shell's centre is the mean energy of the middle 80% of its filled states, over all its element's atoms, and its marks are the means around their 10% and 90% points. Its count includes its share of the bonds, so a formally empty shell has one too.", "In our tests against measurement (in arXiv:1505.05245 and arXiv:2007.11150), r²SCAN put the d states of Zn and Cd 1.6 to 3.2 eV too high.", "Energies are from the Fermi level, and states are counted down to −17 eV. A shell may have gaps between its marks, so its centre is a mean and needn't be a level. Weight in a distant band can pull a mark far out, and the centre too.", "Densities of states are of both spins, and are converged to about 5%, except beside narrow peaks and in dips. Those at the Fermi level are averaged over about 0.1 eV, so beside a steep edge they take in its tail.", "The empty d shell of Ca is projected on for the shares, and not for the counts.", "The d shell of Ca is wide enough to take in part of the neighbours' states, so its weight at the Fermi level can be too high."], "caution": "Some of these results are doubtful; see the notes after them.", "values": {"filled_shells": {"Zn 3d": {"electrons_per_atom": 10.0, "centre_eV": -7.06, "lower_mark_eV": -7.1, "upper_mark_eV": -7.0}}, "states_at_the_fermi_level_per_eV_per_atom": 0.82, "mean_states_per_eV_per_atom_in_ranges_from_the_fermi_level": {"−1.5 to 0 eV": 0.63, "−0.3 to 0 eV": 0.91, "0 to 0.3 eV": 0.84, "0 to 1.5 eV": 0.83}, "shares_at_the_fermi_level_percent": {"Ca 3d": 60, "the rest": 40}, "states_at_the_fermi_level_per_eV_per_atom_of_its_element": {"Ca 3d": 0.79, "Zn 3d": 0.006}}, "structure": {"cell": {"a": 7.044, "b": 13.499, "c": 5.458}, "sites": [["Ca", "2a", 0, 0, 0], ["Ca", "4g", 0.1089, 0.2797, 0], ["Ca", "4h", 0.1668, 0.5987, 0.5], ["Mg", "4h", 0.1467, 0.8594, 0.5], ["Zn", "2c", 0, 0.5, 0]], "relaxed_in": "r²SCAN", "starting_structure": "a calculated one from the Alexandria database"}, "ground_state": {"method": "r²SCAN", "program": "our DFT code", "energy_above_hull_meV_per_atom": 42, "magnetic_order": "none"}, "notes_on_the_results": {"notes": ["Within 1.5 eV of the Fermi level the density of states, per eV and atom and averaged over about 0.1 eV, is highest (1.03) at −0.25 eV. Within 1.5 eV of the Fermi level it is lowest (0.31) at −1.45 eV.", "The rest of the states lies in shells that aren't named, such as most elements' outer s, or in no orbital, as between the atoms. At the Fermi level it is so large that the named shells are a poor description. Most metals' empty p shells aren't projected on, so their neighbours' counts and shares take in part of that weight."]}, "run_times": {"this_property": ["Our DFT code, r²SCAN single point with density of states, 2 runs (16 atoms, 105 k-points, 600-point k-mesh for the density of states): 81 to 92 s each on 16 vCPUs (Intel Xeon).", "Of these, the runs added for the analysis of the shells (methods run: r²SCAN) used 22 vCPU-minutes.", "Of these, the runs added for the analysis of the Fermi level (methods run: r²SCAN) used 25 vCPU-minutes.", "A calculation may also rest on runs that weren't added for it."]}}